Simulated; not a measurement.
{"formula": "Mg2NiGa6", "space_group": "C2/m", "property": "relaxed structure and formation energy", "method": {"name": "r²SCAN", "program": "dft", "known_error": "On alloys and other crystals with few anions or none in our tests, it missed measured formation enthalpies by 0.05 eV per atom and volumes by 1.5% on average. Its competing phases and elements may have used any of our builds. Put on one zero, their energies agreed within 0.13 meV per atom in nine of ten, but about one magnetic run in fifty ended in another state."}, "notes": ["The hull is built from a list of measured and predicted phases of these elements, in the same method. Most of those were relaxed by a learned potential and then loosely by DFT, which in a few left the potential's cell as it was.", "In our tests the cohesive energies of 22 transition metals missed by 0.4 eV per atom on average, and a compound carries its elements' errors in proportion.", "The states at the Fermi level are averaged over about 0.1 eV.", "A label such as Ga1 counts that element's sites, in the structure's order.", "The formation energy is relative to hcp Mg, ferromagnetic fcc Ni and α-Ga.", "Our list of phases has no other structure of this formula, so none was compared."], "structure": {"cell": {"a": 9.426, "b": 5.346, "c": 6.006, "beta": 90.59}, "sites": [["Mg", "4i", 0.3355, 0, 0.096], ["Ni", "2a", 0, 0, 0], ["Ga", "4i", 0.1667, 0, 0.6854], ["Ga", "8j", 0.0863, 0.2524, 0.3193]], "relaxed_in": "r²SCAN", "before_relaxation": {"source": "a calculated one from the Alexandria database", "space_group": "C2/m", "cell": {"a": 10.014, "b": 5.23, "c": 6.076, "beta": 94.74}, "sites": [["Mg", "4i", 0.3472, 0, 0.1036], ["Ni", "2a", 0, 0, 0], ["Ga", "4i", 0.1566, 0, 0.7063], ["Ga", "8j", 0.102, 0.2522, 0.3267]]}}, "values": {"formation_energy_eV_per_atom": -0.131, "energy_above_hull_meV_per_atom": 91, "cohesive_energy_eV_per_atom": 2.92, "band_gap_eV": 0.0, "states_at_fermi_level_per_eV_per_atom": 0.32, "unenhanced_sommerfeld_coefficient_mJ_per_K2_per_mol_of_atoms": 0.76, "density_g_per_cm3": 5.77, "volume_Å3_per_atom": 16.81, "magnetic_order": "none", "dimensions_of_bonding": 3, "is_polar": false, "nearest_neighbours_Å": {"Ni–Ga": 2.47, "Mg–Ga": 2.92}, "neighbours": {"Mg": "9 Ga at 2.92 to 3.03 Å, 3 Ni (2 at 3.15 and 1 at 3.21 Å) and 3 Mg at 3.32 Å", "Ni": "6 Ga (2 at 2.47 and 4 at 2.48 Å) and 6 Mg (4 at 3.15 and 2 at 3.21 Å) [icosahedron]", "Ga1": "1 Ni at 2.47 Å, 6 Ga (4 at 2.68 and 2 at 2.74 Å) and 3 Mg (1 at 2.92 and 2 at 2.98 Å)", "Ga2": "1 Ni at 2.48 Å, 6 Ga at 2.65 to 2.74 Å and 3 Mg (1 at 2.93, 1 at 3.01 and 1 at 3.03 Å)"}, "lowest_mixture_of_other_formulas": [{"formula": "MgGa2", "space_group": "P6_3/mmc", "share_of_atoms": 0.667, "formation_energy_eV_per_atom": -0.149, "structure_is_from": "the Materials Project"}, {"formula": "Ni3Ga7", "space_group": "R-3m", "share_of_atoms": 0.222, "formation_energy_eV_per_atom": -0.337, "structure_is_from": "our own calculations"}, {"formula": "Ni2Ga3", "space_group": "P-3m1", "share_of_atoms": 0.111, "formation_energy_eV_per_atom": -0.426, "structure_is_from": "the Materials Project"}], "energy_above_that_mixture_meV_per_atom": 91}, "notes_on_the_results": {"notes": ["DFT reaches this structure both by itself and after a learned potential has taken the relaxation's first steps. No distortion of lower symmetry was looked for, except any that an order of spins or orbitals brings, so the crystal may be unstable against one.", "No lower state came from starting with parallel or opposed spins."]}, "run_times": {"relaxation_and_ground_state": ["The learned potential PET-OMat, first guess at the structure, which DFT may not use (9 atoms): 12 s on 4 vCPUs (AMD EPYC).", "r²SCAN single point, 5 runs (9 atoms): from 12 s (240 k-points, light settings) to 27 s (60 k-points, spin-polarised) on 4 vCPUs, summing to 86 s.", "r²SCAN single point, 5 runs (spin-polarised, light settings): from 8 s (9 atoms, 240 k-points) to 22 s (18 atoms, 128 k-points) on 16 vCPUs (AMD EPYC), summing to 67 s.", "r²SCAN relaxation, 2 runs (9 atoms): 15 s (245 k-points, 8 steps) and 29 s (576 k-points, 12 steps) on 16 vCPUs (AMD EPYC).", "r²SCAN relaxation, 2 runs (9 atoms, 90 k-points): 11 s (2 steps) and 23 s (5 steps) on 4 vCPUs.", "r²SCAN single point with band energies (9 atoms, 300 k-points, bands at 391 k-points): 11 s on 16 vCPUs (AMD EPYC).", "Together these used 41 vCPU-minutes."]}}